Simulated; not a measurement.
{"formula": "CeAgI6", "space_group": "P-1", "property": "magnetic ground state among collinear orders", "method": {"name": "r²SCAN+rVV10", "program": "dft", "known_error": "On oxides and halides that come out as metals without a U in our tests, it told rightly whether a magnet has a net moment or is an antiferromagnet in 25 of 44, and gave moments to 32 of 38 that have no magnetic order. Its competing phases and elements may have used any of our builds. Put on one zero, their energies agreed within 0.13 meV per atom in nine of ten, but about one magnetic run in fifty ended in another state."}, "notes": ["The moments are spins alone, and a site's is that within a sphere whose radius is about 0.4 of its atom's shortest bond.", "A label such as I3 counts that element's sites, in the structure's order.", "The values leave out spin–orbit coupling.", "r²SCAN leaves the 4f electron of trivalent Ce at the Fermi level, which can make an insulator a metal. A partly filled 4f shell has several states in r²SCAN, and a calculation can end in one that is up to 0.1 eV per atom above the lowest.", "Without a U, r²SCAN+rVV10 can turn an insulating oxide or halide with moments into a metal.", "r²SCAN+rVV10 can give a metal moments that are too large, or that the real one lacks, and can choose the wrong order."], "caution": "Some of these results are doubtful; see the notes after them.", "structure": {"cell": {"a": 7.181, "b": 7.184, "c": 7.213, "alpha": 62.05, "beta": 87.21, "gamma": 80.16}, "sites": [["Ag", "1a", 0, 0, 0], ["Ce", "1d", 0.5, 0, 0], ["I", "2i", 0.2076, 0.0253, 0.3082], ["I", "2i", 0.2462, 0.3385, 0.65], ["I", "2i", 0.2843, 0.6749, 0.9845]], "relaxed_in": "r²SCAN+rVV10", "starting_structure": "a calculated one from the Alexandria database"}, "values": {"magnetic_order": "antiferromagnetic", "kind_of_order_is_decided_in_this_method": true, "net_moment_μB_per_formula_unit": 0.0, "site_moments_μB": {"Ag": [0.06, -0.06], "I3": [0.04, -0.04], "I1": [0.04, -0.04]}, "list_of_orders": [{"order": "the ground state's order (spins opposed in all of the Ag–Ag pairs at 7.11 Å and half at 7.14 Å)", "energy_meV_per_magnetic_atom": -11.8}, {"order": "spins opposed in all of the Ag–Ag pairs at 7.11 Å and none at 7.14 Å (0.2 μB on Ag)", "energy_meV_per_magnetic_atom": -7.8}, {"order": "spins opposed in all of the Ag–Ag pairs at 7.11 Å and all at 7.14 Å (0.2 μB on Ag)", "energy_meV_per_magnetic_atom": -6.1}, {"order": "spins opposed in none of the Ag–Ag pairs at 7.11 Å and half at 7.14 Å (0.2 μB on Ag)", "energy_meV_per_magnetic_atom": -5.2}, {"order": "parallel spins", "energy_meV_per_magnetic_atom": 0}]}, "ground_state": {"method": "r²SCAN+rVV10", "program": "dft", "energy_above_hull_meV_per_atom": 79}, "notes_on_the_results": {"notes": ["By their coarse meshes of k-points, the list's energies can be several meV off.", "The crystal's relaxation began in space group C2/m with 8 atoms in the primitive cell, and didn't keep that symmetry.", "Spins are opposed in half of the Ag–Ag pairs at 7.18 Å and in all at 7.21 Å. The spins form alternating (1 0 −1) layers, 4.8 Å apart.", "This is the lowest state found from seven collinear starts. The list's distances and energies, per Ag, are from rougher runs with fewer k-points, on the structure relaxed from parallel spins. With the two compared states relaxed and with the full k-points, this state lies 34 meV per Ag below parallel spins. The list leaves out further states, from −3.6 up.", "This order ends lower than in the list, after a relaxation that strains the crystal by up to 7.2% and shifts atoms by up to 0.33 Å.", "Spin–orbit coupling takes the ground state's density of states at the Fermi level from 0.24 to 0.34 per eV per atom."]}}